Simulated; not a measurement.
{"formula": "V4GaSnC2", "space_group": "P-6m2", "property": "plasma frequency and Fermi velocity", "method": {"name": "r²SCAN", "program": "The DFT code and BoltzTraP2 26.3.1", "known_error": "In our tests on 28 metals, its plasma frequencies missed the measured ones by 13% in the median and were mostly too high, most of all in the magnets Fe and FeSn, at 1.7 and 2.6 times the measured."}, "notes": ["BoltzTraP2 interpolated the bands from 196 irreducible k-points. The sums over the Fermi surface are at 300 K, without spin–orbit coupling. The plasma frequency is Drude's, unscreened. All electrons are taken to have one mean free path λ, which isn't calculated. Correlations that make electrons heavier are left out.", "These are the figures of the magnetic order that is given, and can change much with that order.", "The remaining notes are on the crystal's structure and ground state.", "r²SCAN puts grey tin, the reference for Sn, about 0.1 eV per atom too far below white tin, the metal (against the real difference in Mehl et al., arXiv:2010.07168). So a metal's formation energy can be about 0.1 eV too high for each Sn atom, as our fit to measured intermetallics also finds, with a wide scatter. That changes its energy above the hull only where elemental Sn is a competing phase."], "caution": "The crystal's structure or ground state is in some doubt; see the notes after the results.", "structure": {"cell": {"a": 3.005, "c": 12.846}, "sites": [["V", "2g", 0, 0, 0.3249], ["V", "2h", "1/3", "2/3", 0.1604], ["Ga", "1a", 0, 0, 0], ["Sn", "1d", "1/3", "2/3", 0.5], ["C", "2i", "2/3", "1/3", 0.2428]], "relaxed_in": "r²SCAN", "starting_structure": "a calculated one, made by putting other elements into a structure from the Materials Project or the Crystallography Open Database and relaxing it with the learned potential PET-OMat"}, "values": {"plasma_frequency_eV": 3.36, "rms_fermi_velocity_1e5_m_per_s": 3.03, "resistivity_times_mean_free_path_1e-16_ohm_m2": 14.7, "lowest_plasma_frequency_eV": 1.84, "highest_plasma_frequency_eV": 3.9, "resistivity_times_mean_free_path_along_best_axis_1e-16_ohm_m2": 11.0, "resistivity_times_mean_free_path_along_worst_axis_1e-16_ohm_m2": 45.2}, "ground_state": {"method": "r²SCAN", "program": "dft", "energy_above_hull_meV_per_atom": 46, "magnetic_order": "antiferromagnetic", "kind_of_order_is_decided_in_this_method": false}, "notes_on_the_results": {"notes": ["The plasma frequency is 3.90 eV in the ab plane and 1.84 along c, with a root mean square of 3.36. On their own k-mesh, these sums have 0.59 states per eV and atom at the Fermi level.", "The resistivity times λ is 11.0 × 10⁻¹⁶ Ω m² in the ab plane and 45.2 along c, with a harmonic mean of 14.7.", "The remaining notes are on the crystal's structure and ground state.", "The magnetic order is undecided, since the lowest states are too close to rank with confidence. DFT often gives a metal weak moments that the real one lacks, so this one's may not be real."]}, "run_times": {"this_property": ["r²SCAN single point with band energies, 3 runs (16 atoms, 512 k-points, spin-polarised): from 51 s (bands at 80 k-points) to 94 s (bands at 320 k-points) on 16 vCPUs (AMD EPYC), summing to 3.4 min.", "BoltzTraP2, band interpolation and Boltzmann transport, 2 runs (16 atoms): 7 s (20 bands, 80 irreducible k-points) and 8 s (22 bands, 196 irreducible k-points) on 4 vCPUs (AMD EPYC).", "Together these used 55 vCPU-minutes."]}}